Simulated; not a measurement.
{"formula": "Li2CuP2O7", "space_group": "C2/c", "property": "lattice thermal conductivity", "of": {"temperature_K": 600}, "method": {"name": "the phonons' Boltzmann equation with three-phonon, four-phonon and isotope scattering but none by spins, and wave-like tunnelling between branches, on forces from r²SCAN", "program": "The DFT code, phono3py 4.13 and FourPhonon 1.3, with our own scripts for the force constants", "known_error": "In our tests near 300 K, some in PBEsol, crystals that were too anharmonic for this method or had imaginary modes came out at 0.3 to 4 times the measured value."}, "notes": ["The crystal is taken as perfectly ordered, and any mixing of its elements on one kind of site, as in a solid solution, would usually lower the conductivity, and greatly if their masses differ widely.", "The forces are those of the antiferromagnetic state that was calculated, at 0 K. Heat that the spins carry is left out, and so is their scattering of phonons. That scattering would lower the lattice's part, above all where the spins are disordered. In our test at 300 K, MnF₂, MnO and MnTe, and NiO and Fe₂O₃ with a U, came out at 0.7 to 1.4 times their measured conductivities, but Cr₂O₃ at 3.4 times.", "An element's sites are numbered in the order in which the structure lists them.", "Wavevectors q are in the reciprocal axes of the conventional cell.", "The remaining notes are on the crystal's structure and ground state.", "r²SCAN can choose the wrong magnetic order, or give one to a crystal that really has none."], "caution": "Some of these results are doubtful; see the notes after them.", "values": {"conductivity_W_per_m_K": null}, "structure": {"cell": {"a": 15.312, "b": 4.887, "c": 8.625, "beta": 114.77}, "sites": [["Li", "8f", 0.1886, 0.1418, 0.051], ["Cu", "4a", 0, 0, 0], ["P", "8f", 0.1013, 0.3662, 0.3139], ["O", "4e", 0, 0.5301, 0.25], ["O", "8f", 0.0988, 0.153, 0.4419], ["O", "8f", 0.1021, 0.2284, 0.1549], ["O", "8f", 0.1795, 0.4262, 0.8886]], "relaxed_in": "r²SCAN", "starting_structure": "a calculated one from the Materials Project"}, "ground_state": {"method": "r²SCAN", "program": "dft", "energy_above_hull_meV_per_atom": 0, "magnetic_order": "antiferromagnetic"}, "notes_on_the_results": {"notes": ["The conductivity isn't settled, since the calculation gives its phonons a mean width of 8.3% of their frequencies, which is too wide for the method, whose limit is 8%. That width may be the method's error, since the crystal has stiff bonds, with phonons up to 1253 cm⁻¹, and where such bonds swing, as in a molecular ion, this method can overstate four-phonon scattering. Without four-phonon scattering, whose calculated rates are unsure once they are so high, the mean width would be 3.2%. The fitted force constants give no imaginary phonon.", "The solution itself came to 1.53 W/(m K), as a mean over directions. That and the figures below may be far off, and count as no values. In our tests, crystals that were too anharmonic mostly came out at 0.4 to 0.9 times their measured conductivities, but CuI at 4 times. The force constants were fitted to the forces in 70 randomly displaced supercells, with Born charges found by perturbation theory with PBEsol+U, on the crystal as relaxed in that, with a U of 7 eV on Cu.", "By direction, the solution came to 1.64 W/(m K) along a, 1.40 along b and 1.50 along c, and its principal values are 1.40, 1.50 and 1.70. The lowest lies along b.", "The heat capacity is 2.92 MJ/(m³ K). In displacements as large as classical thermal motion's, the cubic forces are 19% of the harmonic ones. The strongest bonds set that figure, which says little of a loosely held atom. Over all the modes, most of which carry little heat, the phonons' widths are on average 8.3% of their frequencies, and would be 3.2% without four-phonon scattering. Four-phonon collisions make 45% of the scattering of those that carry the heat.", "Half of the heat is carried by phonons below 51 cm⁻¹, and nine tenths below 474, in a spectrum that reaches 1253 and whose widest gap runs from 773 to 878. Half is carried by free paths of over 5.3 nm, in modes that hold 0.74% of the heat capacity. Half is carried by phonons that are faster than 2.5 km/s, and half by those that live longer than 2.1 ps. These medians follow whichever modes still carry the heat, so more scattering can raise them.", "By frequency, in steps of 100 cm⁻¹ from zero, the shares of the heat are 67, 8, 7, 5, 3, 3 and 2%, with 5% above 700. By branch, counted from the lowest at each wavevector, the first 6 carry 31, 21, 6, 4, 5 and 1%, and the other 66 together 32%.", "These are the 8 modes with the largest shares of the heat on this mesh of 270 wavevectors, each with its number of equivalent wavevectors, its frequency, speed and lifetime, and their joint share: branch 1 at q = (1/3, 1/9, 0), ×4, 24 cm⁻¹, 3.0 km/s, 14 ps, 4.8%; branch 2 at q = (0, 1/9, 0), ×2, 32 cm⁻¹, 4.0 km/s, 8.9 ps, 3.1%; branch 2 at q = (1/3, 1/9, −1/5), ×4, 44 cm⁻¹, 3.6 km/s, 5.7 ps, 2.8%; branch 1 at q = (1/3, 1/9, −1/5), ×4, 32 cm⁻¹, 3.3 km/s, 6.7 ps, 2.8%; branch 1 at q = (0, 1/9, 0), ×2, 20 cm⁻¹, 2.7 km/s, 16 ps, 2.6%; branch 1 at q = (1/3, 0, 0), ×2, 23 cm⁻¹, 2.8 km/s, 15 ps, 2.6%; branch 2 at q = (1/3, 0, 0), ×2, 29 cm⁻¹, 3.7 km/s, 8.6 ps, 2.5%; branch 3 at q = (1/3, 0, −1/5), ×2, 49 cm⁻¹, 6.2 km/s, 2.8 ps, 2.5%. The modes nearest Γ also stand for the longer waves that the mesh misses, so their shares, and those of the lowest frequencies, depend on the mesh. The four-phonon rates are sampled at random, so the lifetime and share of a mode that is scattered mostly that way can be far off.", "It would be 82% higher without four-phonon scattering, the same with one isotope of each element, and the same by relaxation times, which treat every collision as resisting the flow. Tunnelling between modes gives 45% of it, or 0.69 W/(m K), which is left out of the shares of the heat above. Our own correction for the longest sound waves, which phono3py's mesh samples poorly, gives 8% of the conductivity. In grains of 100 nm, whose walls scatter every phonon, it is 1.43 W/(m K), or 93% as much. That includes 0.69 W/(m K) of tunnelling, which was calculated again with the walls' scattering added to the modes' widths. Of the heat in those grains, tunnelling aside, half is carried below 61 cm⁻¹ and nine tenths below 530, and the lowest three branches carry 53%. With tunnelling, the conductivity within such a grain is 1.55 W/(m K) along a, 1.29 along b and 1.41 along c. Tunnelling isn't calculated again for the mean values without four-phonon scattering and with one isotope of each element, but is held at 0.69 W/(m K).", "By the fitted force constants, the lowest optical mode at Γ is 60 cm⁻¹, with 49% of its kinetic energy on Cu and 45% on O (16% on O4 and 16% on O2); and the lowest mode of the waves that double the cell, at the zone-boundary point q = (1, 0, 0), is 47 cm⁻¹, moving the atoms mostly along c, with 48% of its kinetic energy on Cu, 37% on O (18% on O2 and 15% on O3) and 14% on P. A mode can be low because its atoms are heavy, so these shares needn't show which atom is held most loosely.", "At 600 K its phonons are strongly damped. Heat then also shifts their frequencies, which is left out, and can change the value by a third or more. The widths and the four-phonon share may be too high, and the conductivity too low, since the crystal has stiff bonds, with phonons up to 1253 cm⁻¹, and where such bonds swing, as in a molecular ion, this method can overstate four-phonon scattering.", "A separate calculation of its harmonic spectrum, by frozen waves, found no imaginary mode at its own wavevectors.", "The remaining notes are on the crystal's structure and ground state.", "Learned potentials relaxed some other structures of this formula and put them higher, and DFT didn't calculate them, so one may still be lower.", "Without a U, the gap in r²SCAN of a compound with moments on an open d shell can be several times too narrow."]}, "run_times": {"this_property": ["Drawing of randomly displaced supercells: 3 s on 4 vCPUs (Intel Xeon).", "r²SCAN single point, 74 runs (spin-polarised): from 11 s (72 atoms, 4 k-points) to 39 s (120 atoms, 6 k-points) on 16 vCPUs (AMD EPYC), summing to 27 min.", "PBEsol+U single point, 4 runs (24 atoms, spin-polarised): from 13 s (24 k-points, light settings) to 29 s (36 k-points) on 4 vCPUs (AMD EPYC), summing to 80 s.", "PBEsol+U single point (24 atoms, 160 k-points, spin-polarised): 26 s on 16 vCPUs (AMD EPYC).", "PBEsol+U search for the lowest filling of the orbitals, 2 runs (24 atoms, 9 k-points, spin-polarised, light settings): 11 to 14 s each on 4 vCPUs (AMD EPYC).", "PBEsol+U relaxation (24 atoms, 36 k-points, spin-polarised, 7 steps): 19 s on 16 vCPUs (AMD EPYC).", "PBEsol+U single point with band energies, 2 runs (24 atoms, 160 k-points, spin-polarised): 40 s (bands at 111 k-points) and 52 s (bands at 146 k-points) on 16 vCPUs (AMD EPYC).", "PBEsol+U DFPT permittivity and Born charges with their ground state (24 atoms, 60 k-points, further k-points of its own for the field's response, spin-polarised): 75 s on 16 vCPUs (AMD EPYC).", "phono3py and FourPhonon, phonon Boltzmann transport with three-phonon scattering and randomly sampled four-phonon processes, after a fit of force constants to given forces (24 atoms, 270 three-phonon q-points): 6.6 min on 16 vCPUs (Intel Xeon).", "Together these used 10 vCPU-hours."]}}